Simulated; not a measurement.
{"film": "RhAl", "face": "RhAl(110)", "precursor": "Rh(acac)(CO)2", "co_reactants": ["Al(CH3)3"], "abbreviations": {"Hacac": "acetylacetone (enol), C5H8O2", "acac": "acetylacetonate, C5H7O2"}, "about": "A calculated cycle of thermal atomic layer deposition (ALD), in growth on one face of the film itself, so it says nothing of nucleation on another material. Its values are calculated, and use a measurement only where they say so. The precursor and the process may never have been tried, and volatility wasn't calculated. * marks an adsorbed species, (g) a gas and (s) a solid. Formulas show which atoms are joined, and no multiple bonds.", "caveat": "In rev-vdW-DF2's tests of this slab with Cl, CO and an adatom, a finer k-mesh than the energies' moved an energy of adsorption by up to 0.04 eV (2.3%), a wider cell (where the site was the same) by 0.009 eV (0.5%), and more held layers by 0.06 eV (3.7%), where the percentages are of those energies' mean size.", "series": ["Thermal ALD on RhAl(110) with Al(CH3)3, in which the metal's precursor changes", "Thermal ALD on RhAl(110) from Rh(acac)(CO)2, in which the co-reactant changes", "Thermal ALD from Rh(acac)(CO)2 and Al(CH3)3, in which the film or its face changes"], "conditions": "Rh(acac)(CO)2 at 10 Pa for 2 s, then Al(CH3)3 at 100 Pa for 10 s, each followed by 5 s in vacuum. Single Al(CH3)3 units are in equilibrium with larger molecules, which are taken to land as such units with no barrier.", "method": {"slab": "The slab was cut from the crystal at rev-vdW-DF2's lattice (a = 2.990 Å), and is 6.4 Å thick, with its lowest 50% of atoms held and Al and Rh outermost. In rev-vdW-DF2 it had the lowest surface energy of 8 endings of 5 low-index faces that aren't polar, each in its smallest cell, at chemical potentials midway between those of the film's equilibria with its two neighbouring solids.", "dft": "Plane-wave PAW DFT in our DFT code. Each adsorbed fragment and each step was calculated alone on a slab about 11 to 14 Å wide. Learned potentials proposed poses and paths, and rev-vdW-DF2 gave the structures and the adsorbates' harmonic vibrations. r²SCAN+rVV10, optB88-vdW and RPBE are single points on those. optB88-vdW is close kin to rev-vdW-DF2, so their agreement shows little. RPBE has no dispersion, and can leave a molecule unbound on those structures, which acts as a false barrier to its landing, so its kinetics means little for bulky precursors.", "network": "The steps were listed by rule: the loss of each ligand, the scissions of small fragments, chosen transfers of H and of ligands, and the ways to volatile products. A step outside that list may be faster. A metal complex or silane that any of our cycles doses is taken only in the pose in which it lands, even where a step makes it on the face. Some have a form that is lower by 0.2 to about 2 eV, so such a step can be far too slow. A larger ligand breaks down only by the one or two routes that a rough search with the learned potential PET-MAD found easiest, and takes H in one order. That choice matters: for one Ru precursor, adding other cycles' carbon fragments cut the growth 7 to 600 times, and the precursor's own deposition thousands of times. The co-reactant by itself runs on all this cycle's steps, which depend on the precursor's ligands, so its own deposit, and whether growth counts as self-limited, can differ greatly between cycles on one face.", "rates": "Harmonic transition-state theory, on the adsorbates' own modes less a saddle's lowest, with those under 50 cm⁻¹ raised to that, and ideal gases with their full entropy. There's no tunnelling, and equivalent paths count once. Diffusion and a molecule's landing in its adsorbed state are assumed to have no barrier. An atom joins or leaves a solid, with no barrier, as a bare adatom. On a flat face a lone one usually lies well above the solid, so the last ligand may leave more easily at a real step or island. A metal atom can also do so with one of the face's O, as at a kink, and in a further run with one halogen. Either can give etching, which may or may not be real. Where DFT's layers of a compound film's own elements, or of Al or Zn, gather into islands, atoms also pass straight between those and the solids, which can speed etching as well as growth, though a step's values are a lone adatom's. Other atoms first have to leave theirs.", "simulation": "Our own mean-field rate equations, with 15 sites a nm² and nothing fitted to measurements, ran from the clean face for up to 100 cycles. Residues can go on building up for thousands, so even a growth that isn't marked as still changing may later fall, or stop. By-products never return, one with a metal, Si or B but no C or H leaves no faster than its vapour pressure in that functional allows (where it isn't also a reactant, and the calculated solids and 100 Pa of O2 can make it up; RPBE's is often many powers of ten above the others', and can give false etching), and the face keeps its structure. In a cycle, residues stay on top and block the face, and a solid that their chemical potentials favour is only noted. The precursor was also run by itself, on the steps that all its cycles on this face share, and once more with its metal's carbides, nitrides, oxides and phosphides free to grow and one atomic layer of the film within reach. Any carbon of its own can also become graphite, with no barrier, in a third such run, and in no other. In those three its own O, and its N except on a nitride, are crowded as its other fragments are. No other solid has a surface of its own, so the model can miss the growth of an oxide that ends a real window. The cycles ended sooner only where they repeated exactly, or were very slow to integrate. Any others are marked as still changing if their deposit varied by over 5% plus 0.005 atoms a nm² in the last 30, unless they swing. A swing's mean can depend on the time steps. The metal and each calculated compound of the film's two elements can grow, with no barrier to nucleation or to mixing, though a bare metal atom reaches a compound only through its pure solid, and one atomic layer of the earlier film can react in each cycle, or in the whole of a reactant's run by itself. Many windows rest on that depth. Bare foreign adatoms that are under 1e-20 a site name no solid, unless the face also holds islands of them, or bare carbon chains.", "crowding": "A fragment's binding weakens as in DFT's layers of it, or of one with the same two or more atoms other than H, and steeply beyond the densest, which a small cell can make too sharp for a large ligand. Any other, and NH3, is raised by the layer's spreading pressure times its van der Waals footprint, and if it's volatile by at most its binding. Any attraction in DFT's layers is left out, unless single atoms gather into islands. A gas with a calculated vapour pressure counts as volatile above 1e-4 Pa, a sharp switch that can itself start or stop the growth. Only this cycle's own layers lend their curves, so another cycle on this face may crowd the same fragment differently. A molecule that may lie on top of the layer takes almost no room, so one that evaporates slowly can pile up past a layer. A metal complex's saddle is raised as its reactants are, and any other by the mean of its two sides. There are no hydrogen bonds between unlike species, so NH3 and H2O are hindered too much. In 5678 of our rev-vdW-DF2 calculations of a fragment or a saddle in a layer of another, made after this rule was chosen, the mean rise was 0.52 eV, and 0.80 eV by this rule, whose mean error was 0.50 eV (77% of the rises' mean size). 40% of those layers were of O, CO, Cl or F, and 75% on pure metals. A full layer can jam, since a step's products need their whole size in it, which can give a false lack of growth. Growth can be very sensitive to those sizes: making one residue 7% smaller cut one cycle's a hundredfold, and giving fragments that differ only in H their own sizes, in place of one, moved some onsets by over 200 K, in several functionals alike. The model also assumes that H crowds only H, that bare metal atoms crowd only each other, that a co-reactant's own O, N, halogen, Si, B, Al or Zn species crowd only each other (but for O beside a halide or oxide precursor), and that all the rest crowd each other. In DFT's layers those groups do crowd each other. The assumption stands in for a real layer's defects and for reactions on top of it, so the groups' amounts can add up to more than a real face holds. One further run has a single group. Where a layer was calculated in two cells, and its lone fragment binds more strongly in the wider one than in the narrower, that gain is left out, as is any smaller repulsion."}, "checks_against_measurements": ["This model missed our pass mark against published processes (70% of each outcome right, and temperatures within 50 K, better than guessing their median and 75% in order). So did an earlier version, whose cases guided its changes. It ran at its own doses, on flat faces, and is fitted to no case, but wasn't built blind to any. Growth counted, self-limited or not, at any temperature that the paper tried, unless one foreign solid stayed favoured. The figures are rev-vdW-DF2's. Its new cases are too few for a pass. Of 6 processes that grew the metal, it grew it in 3, but all of those are just old cases with one more dose. In 6 that grew an oxide or a nitride, it grew no metal, but nothing else either. For 7 precursors, its temperatures of decomposition were a mean 219 K from the published ones (42% of the absolute temperature; +162 K with its sign), or 120 K (23%; +40 K) if their carbon can become graphite, against 85 K for guessing their median. Many of the published ones are only upper bounds, and one is disputed. On the old cases, which are no test of the changes, it grew the metal in 19 of the 24 that did (RPBE in 4, and rev-vdW-DF2 in 2 if every adsorbate crowds every other), and wrongly in 3 of the 11 that didn't. It was off by 78 K (16%; +58 K) in 18 lowest reported temperatures of growth, against 47 K for guessing, and by 267 K (50%; +255 K) in 8 of decomposition, or 126 K (24%; +37 K) with graphite, against 86 K. Temperatures outside 50 to 650 °C count as those ends, and without graphite 9 of the 15 precursors didn't decompose below 650 °C. Most of the processes that grew the metal burn the ligands of Ru, Rh or Ir, and none confirms the model's growth from a chloride, or of a silicide or an aluminide.", "Against the tabulated enthalpies of 26 whole reactions of 12 precursors (halides, carbonyls and RuO₄), for each molecule of precursor, the mean absolute error was 1.57 eV (47% of the mean size) in rev-vdW-DF2, 1.59 (47%) in r²SCAN+rVV10, 1.94 (57%) in optB88-vdW and 1.76 (52%) in RPBE. Every one was too far uphill in every method, so the methods' spread doesn't show this error. VASP repeated three of them in all but RPBE, and was a further 0.05 to 0.36 eV uphill (2% to 13% of the error). In rev-vdW-DF2, 93 differences between them of over 0.3 eV (5.1 on average) were 15% off, and 95% had the right sign. So rev-vdW-DF2 missed our pass mark (0.5 eV and 15%). For 3 that burn two precursors' ligands, the mean absolute error was 5.53 eV (8.9% of the mean size) in rev-vdW-DF2, 4.46 (7.1%) in r²SCAN+rVV10, 5.67 (9.1%) in optB88-vdW and 4.88 (7.8%) in RPBE. So rev-vdW-DF2 missed our pass mark (the same).", "Against 15 barriers of small molecules on Ru, Rh, Ir and NiAl, derived from measurements (three are those of functionals that match molecular beams, one of them RPBE), the mean absolute error was 0.41 eV (46% of the mean size) in rev-vdW-DF2, 0.50 (55%) in r²SCAN+rVV10, 0.35 (39%) in optB88-vdW and 0.16 (18%) in RPBE. On average rev-vdW-DF2 put the 7 from the gas 0.56 eV (77%) too low, the 5 splittings on the surface 0.29 eV (31%) too low and the 3 recombinations 0.28 eV (22%) too high. In rev-vdW-DF2, 29 differences between them of over 0.2 eV (0.87 on average) were 58% off, and 86% had the right sign. So rev-vdW-DF2 missed our pass mark (0.2 eV and 25%, with differences under 50% off and 85% right in sign). RPBE met it. Trends between faces are barely tested. No measured case had a halogen, a precursor or a large ligand, or was on Mo or a silicide.", "Against 9 binding energies of H, O and small molecules on Ru, Rh and Ir, derived from measurements, the mean absolute error was 0.33 eV (29% of the mean size) in rev-vdW-DF2, 0.49 (43%) in r²SCAN+rVV10, 0.33 (29%) in optB88-vdW and 0.29 (25%) in RPBE. In rev-vdW-DF2, all of them were too strong. RPBE's error is mostly that of NH₃ and two alkanes, which it binds too weakly or not at all. In rev-vdW-DF2, 7 differences between them of over 0.2 eV (0.61 on average) were 25% off, and 100% had the right sign. So rev-vdW-DF2 missed our pass mark (0.2 eV and 25%, with differences under 50% off and 85% right in sign). Trends between faces are barely tested. No measured case had a halogen, a precursor or a large ligand, or was on Mo or a compound."], "this_network": {"fragments": 74, "steps": {"with a saddle": 104, "with an estimated top": 2}, "layers": 14}, "how_steps_are_given": "Each functional's list is the reaction energy and the barrier (electronic, in eV), and log10 of the rate constant per second at 200, 300 and 400 °C. All are for the bare face, and count from reactants that lie apart, so crowding changes them. A rate is the constant times each reactant's coverage, and a landing's is for one site at its dose's pressure. The bonds and the prefactor are rev-vdW-DF2's, and the prefactor goes with the electronic barrier at 300 °C. The lists of fastest steps rank only scissions, chosen transfers and desorption, and not additions or most other reverse steps, which may be faster.", "cycle": {"simulation": "rev-vdW-DF2's at 325 °C", "outcome": "self-limited growth, off the film's composition, with solid C favoured", "its last cycle's balance for each Rh atom, to two figures, without traces but with side reactions, which an endless supply of gas can make huge": "Rh(acac)(CO)2(g) + 2.5 Al(CH3)3(g) → 0.015 Rh4Al13(s) + 0.43 Rh2Al5(s) + 0.0079 Rh2Al9(s) + 0.054 RhAl(s) + 0.97 CH3CCC(CH3)O(g) + 0.12 HCHO(g) + 3.2 C2H2(g) + 2.9 CO(g) + 8.2 H2(g)", "route": "One closed route along that cycle's net flows, for one unit of Rh2Al5. Others run beside it, so its net reaction needn't be the balance.", "net": {"reaction": "2 Rh(acac)(CO)2(g) + 5 Al(CH3)3(g) → Rh2Al5(s) + 2 CH3CCC(CH3)O(g) + 13/2 C2H2(g) + 6 CO(g) + 17 H2(g)", "electronic energy, and free energy at 200, 300 and 400 °C with each gas at 1 bar, in eV": {"rev-vdW-DF2": [26.09, 8.02, 5.01, 1.97], "r²SCAN+rVV10": [28.61, 10.54, 7.53, 4.49], "optB88-vdW": [26.2, 8.13, 5.12, 2.08], "RPBE": [25.14, 7.07, 4.06, 1.02]}, "agreement": "The functionals agree on the sign at 300 °C, where they differ by up to 3.47 eV, or 64% of its mean size.", "by_other_methods": {"about": "Enthalpy at 298 K, partly from measurement. The gases and the solid's free atoms are in each method, in Gaussians, with rev-vdW-DF2's vibrations. The atoms condense by their elements' measured enthalpies of sublimation (CRC Handbook, 2000), and a compound forms from its elements in rev-vdW-DF2. It has no spin–orbit coupling, whose lowering of a heavy atom would put deposition further downhill. No rate or simulation uses it. Against the tabulated enthalpies of 12 reductions of gaseous halides and oxides by H₂, the mean absolute error was 0.46 eV (20% of the mean size) in ωB97M-V, 0.55 (23%) in ωB97M(2) and 0.35 (15%) in CCSD(T). So ωB97M-V missed our pass mark (0.5 eV and 15%). On the 26 reactions by which the slabs' methods were checked, the mean absolute error was 0.72 eV (21% of the mean size) in ωB97M-V, 0.85 (25%) in ωB97M(2) and 0.32 (9.4%) in CCSD(T). On the 3 that burn ligands, the mean absolute error was 1.68 eV (2.7% of the mean size) in ωB97M-V, 1.68 (2.7%) in ωB97M(2) and 0.32 (2.1%) in CCSD(T) (on the 1 that gave a value). No scored case had Rh or Ir.", "enthalpy_at_25_°C_eV": {"CCSD(T)": 20.47, "ωB97M-V": 21.57, "ωB97M(2)": 22.0}}}, "doses": [{"dose": "Rh(acac)(CO)2", "sum": "2 Rh(acac)(CO)2(g) + 2 Al* → 2 RhAl(s) + 2 CH3CCC(CH3)O(g) + 4 CO(g) + H2(g) + 2 O*", "steps": [{"step": "Rh(acac)(CO)2(g) → Rh(acac)(CO)2*", "times": "2", "rev-vdW-DF2": [-2.77, 0.0, 3.7, 3.7, 3.6], "r²SCAN+rVV10": [-3.21, 0.0, 3.7, 3.7, 3.6], "optB88-vdW": [-2.69, 0.0, 3.7, 3.7, 3.6], "RPBE": [-0.36, 0.0, 0.3, -0.3, -0.7]}, {"step": "Rh(acac)(CO)2* → Rh(CH3C(O)CC(CH3)O)(CO)2* + H*", "times": "2", "note": "In DFT further bonds parted beyond its top.", "rev-vdW-DF2": [-0.35, 0.33, 11.8, 12.2, 12.5], "r²SCAN+rVV10": [-0.24, 0.48, 10.2, 10.9, 11.4], "optB88-vdW": [-0.42, 0.29, 12.3, 12.6, 12.9], "RPBE": [-0.67, 0.02, 13.0, 13.1, 13.1], "bonds_at_the_saddle": "C–H 1.54 Å", "log10_prefactor": 15.1}, {"step": "Rh(CH3C(O)CC(CH3)O)(CO)2* → Rh(CO)2* + CH3C(O)CC(CH3)O*", "times": "2", "rev-vdW-DF2": [-0.54, 0.06, 11.6, 11.7, 11.8], "r²SCAN+rVV10": [-0.61, 0.06, 11.6, 11.7, 11.8], "optB88-vdW": [-0.47, 0.04, 11.8, 11.9, 11.9], "RPBE": [-0.51, 0.06, 11.6, 11.7, 11.8], "bonds_at_the_saddle": "Rh–C 2.31 Å", "log10_prefactor": 12.2}, {"step": "CH3C(O)CC(CH3)O* → CH3CCC(CH3)O* + O*", "times": "2", "rev-vdW-DF2": [-0.23, 0.72, 5.1, 6.3, 7.2], "r²SCAN+rVV10": [0.76, 4.7, 6.1, 7.0], "optB88-vdW": [-0.29, 0.68, 5.6, 6.8, 7.6], "RPBE": [-0.08, 1.01, 2.0, 3.8, 5.1], "bonds_at_the_saddle": "C–O 1.73 Å", "log10_prefactor": 12.7}, {"step": "CH3CCC(CH3)O* → CH3CCC(CH3)O(g)", "times": "2", "rev-vdW-DF2": [2.81, 2.81, -9.7, -4.6, -1.1], "r²SCAN+rVV10": [3.04, 3.04, -12.2, -6.7, -2.8], "optB88-vdW": [2.76, 2.76, -9.3, -4.2, -0.7], "RPBE": [1.44, 1.44, 4.8, 7.4, 9.1], "log10_prefactor": 20.1}, {"step": "Rh(CO)2* → Rh(CO)* + CO*", "times": "2", "rev-vdW-DF2": [0.37, 0.65, 6.3, 7.5, 8.4], "r²SCAN+rVV10": [0.34, 0.61, 6.8, 8.0, 8.8], "optB88-vdW": [0.32, 0.63, 6.5, 7.7, 8.5], "RPBE": [0.16, 0.62, 6.7, 7.8, 8.6], "bonds_at_the_saddle": "Rh–C 2.63 Å", "log10_prefactor": 13.3}, {"step": "Rh(CO)* → Rh* + CO*", "times": "2", "rev-vdW-DF2": [0.17, 0.42, 8.1, 8.8, 9.4], "r²SCAN+rVV10": [0.16, 0.38, 8.6, 9.2, 9.7], "optB88-vdW": [0.18, 0.46, 7.7, 8.5, 9.1], "RPBE": [0.15, 0.56, 6.6, 7.6, 8.4], "bonds_at_the_saddle": "Rh–C 2.50 Å", "log10_prefactor": 12.6}, {"step": "CO* → CO(g)", "times": "4", "rev-vdW-DF2": [1.88, 1.88, -3.6, -0.3, 2.0], "r²SCAN+rVV10": [2.06, 2.06, -5.5, -1.9, 0.7], "optB88-vdW": [1.81, 1.81, -2.9, 0.3, 2.5], "RPBE": [1.52, 1.52, 0.2, 2.9, 4.7], "log10_prefactor": 16.3}, {"step": "2 H* → H2*", "rev-vdW-DF2": [0.47, 0.48, 7.8, 8.9, 9.7], "r²SCAN+rVV10": [0.49, 0.49, 7.6, 8.8, 9.6], "optB88-vdW": [0.45, 0.48, 8.0, 9.1, 9.9], "RPBE": [0.43, 0.45, 8.3, 9.3, 10.0], "bonds_at_the_saddle": "H–H 1.18 Å", "log10_prefactor": 13.2}, {"step": "H2* → H2(g)", "rev-vdW-DF2": [0.52, 0.52, 9.4, 10.3, 10.9], "r²SCAN+rVV10": [0.71, 0.71, 7.3, 8.5, 9.4], "optB88-vdW": [0.41, 0.41, 10.5, 11.2, 11.6], "RPBE": [0.3, 0.3, 11.7, 12.1, 12.5], "log10_prefactor": 14.8}, {"step": "Rh* → Rh(s)", "times": "2", "reaction_energy_eV": {"rev-vdW-DF2": -1.04, "r²SCAN+rVV10": -1.07, "optB88-vdW": -0.93, "RPBE": -0.76}}, {"step": "4/13 Rh(s) + Al* → 1/13 Rh4Al13(s)", "times": "13/2", "reaction_energy_eV": {"rev-vdW-DF2": -0.19, "r²SCAN+rVV10": -0.28, "optB88-vdW": -0.17, "RPBE": -0.42}}, {"step": "1/9 Rh4Al13(s) → 4/9 RhAl(s) + Al*", "times": "9/2", "reaction_energy_eV": {"rev-vdW-DF2": -0.41, "r²SCAN+rVV10": -0.37, "optB88-vdW": -0.43, "RPBE": -0.18}}]}, {"dose": "Al(CH3)3", "sum": "2 RhAl(s) + 5 Al(CH3)3(g) + 2 O* → Rh2Al5(s) + 2 Al* + 13/2 C2H2(g) + 2 CO(g) + 16 H2(g)", "steps": [{"step": "Al(CH3)3(g) → Al(CH3)3*", "times": "5", "rev-vdW-DF2": [-1.47, 0.0, 5.0, 4.9, 4.9], "r²SCAN+rVV10": [-1.67, 0.0, 5.0, 4.9, 4.9], "optB88-vdW": [-1.43, 0.0, 5.0, 4.9, 4.9], "RPBE": [-0.42, 0.0, 3.9, 3.4, 3.0]}, {"step": "Al(CH3)3* → Al(CH3)2* + CH3*", "times": "5", "rev-vdW-DF2": [-0.13, 0.0, 13.0, 13.1, 13.1], "r²SCAN+rVV10": [-0.29, 0.0, 13.0, 13.1, 13.1], "optB88-vdW": [-0.01, 0.03, 12.8, 12.8, 12.8], "RPBE": [-0.05, 0.02, 12.9, 12.9, 12.9], "bonds_at_the_saddle": "Al–C 3.10 Å", "log10_prefactor": 13.1}, {"step": "Al(CH3)2* → Al(CH3)* + CH3*", "times": "5", "rev-vdW-DF2": [-0.3, 10.3, 10.7, 11.0], "r²SCAN+rVV10": [-0.35, 0.29, 9.8, 10.3, 10.7], "optB88-vdW": [0.2, 10.8, 11.2, 11.4], "RPBE": [-0.24, 10.3, 10.7, 11.0], "bonds_at_the_saddle": "Al–C 2.70 Å", "log10_prefactor": 12.9}, {"step": "Al(CH3)* → Al* + CH3*", "times": "5", "rev-vdW-DF2": [0.88, 1.46, -3.0, -0.4, 1.5], "r²SCAN+rVV10": [0.9, 1.58, -4.3, -1.4, 0.6], "optB88-vdW": [0.97, 1.47, -3.1, -0.4, 1.4], "RPBE": [1.29, 1.79, -6.5, -3.2, -0.9], "bonds_at_the_saddle": "Al–C 2.71 Å", "log10_prefactor": 12.5}, {"step": "2/3 RhAl(s) + Al* → 1/3 Rh2Al5(s)", "times": "3", "reaction_energy_eV": {"rev-vdW-DF2": 0.32, "r²SCAN+rVV10": 0.27, "optB88-vdW": 0.33, "RPBE": 0.08}}, {"step": "CH3* → CH2* + H*", "times": "15", "rev-vdW-DF2": [0.26, 0.64, 7.1, 8.1, 8.9], "r²SCAN+rVV10": [0.29, 0.7, 6.5, 7.6, 8.4], "optB88-vdW": [0.32, 0.71, 6.4, 7.5, 8.4], "RPBE": [0.34, 0.7, 6.5, 7.7, 8.5], "bonds_at_the_saddle": "C–H 1.73 Å", "log10_prefactor": 13.8}, {"step": "CH2* → CH* + H*", "times": "15", "rev-vdW-DF2": [-0.01, 0.64, 7.3, 8.3, 9.0], "r²SCAN+rVV10": [-0.1, 0.7, 6.7, 7.8, 8.6], "optB88-vdW": [-0.03, 0.65, 7.2, 8.2, 9.0], "RPBE": [0.1, 0.74, 6.2, 7.5, 8.3], "bonds_at_the_saddle": "C–H 1.68 Å", "log10_prefactor": 13.9}, {"step": "2 CH* → C2H2*", "times": "13/2", "rev-vdW-DF2": [-1.41, 0.62, 6.2, 7.4, 8.2], "r²SCAN+rVV10": [-1.43, 0.71, 5.2, 6.5, 7.5], "optB88-vdW": [-1.29, 0.72, 5.1, 6.4, 7.4], "RPBE": [-1.54, 0.56, 6.8, 7.9, 8.6], "bonds_at_the_saddle": "C–C 2.29 Å", "log10_prefactor": 12.8}, {"step": "C2H2* → C2H2(g)", "times": "13/2", "rev-vdW-DF2": [2.38, 2.38, -7.7, -3.4, -0.4], "r²SCAN+rVV10": [2.67, 2.67, -10.8, -6.0, -2.6], "optB88-vdW": [2.25, 2.25, -6.3, -2.3, 0.6], "RPBE": [1.7, 1.7, -0.5, 2.5, 4.7], "log10_prefactor": 17.5}, {"step": "CH* + O* → HCO*", "times": "2", "rev-vdW-DF2": [0.17, 1.24, -0.3, 2.0, 3.6], "r²SCAN+rVV10": [0.28, 1.42, -2.3, 0.4, 2.2], "optB88-vdW": [0.29, 1.37, -1.7, 0.8, 2.6], "RPBE": [-0.11, 1.2, 0.1, 2.4, 3.9], "bonds_at_the_saddle": "C–O 1.81 Å", "log10_prefactor": 12.9}, {"step": "HCO* → CO* + H*", "times": "2", "rev-vdW-DF2": [-1.0, 0.66, 7.3, 8.3, 9.0], "r²SCAN+rVV10": [-1.11, 0.68, 7.1, 8.1, 8.9], "optB88-vdW": [-0.91, 0.76, 6.2, 7.4, 8.3], "RPBE": [-1.11, 0.7, 6.8, 7.9, 8.7], "bonds_at_the_saddle": "C–H 1.33 Å", "log10_prefactor": 14.1}, {"step": "CO* → CO(g)", "times": "2", "values": "as above"}, {"step": "2 H* → H2*", "times": "16", "values": "as above"}, {"step": "H2* → H2(g)", "times": "16", "values": "as above"}]}]}, "competing_reactions": {"fastest_steps_of_each_reactant_and_ligand": {"Rh(acac)(CO)2*": [{"step": "Rh(acac)(CO)2* → Rh(CH3C(O)CC(CH3)O)(CO)2* + H*", "values": "as above"}, {"step": "Rh(acac)(CO)2* → Rh(CO)2* + acac*", "rev-vdW-DF2": [-0.73, 0.41, 9.6, 10.4, 11.0], "r²SCAN+rVV10": [-0.65, 0.47, 9.0, 9.9, 10.6], "optB88-vdW": [-0.74, 0.24, 11.4, 11.9, 12.3], "RPBE": [-0.79, 0.15, 12.3, 12.7, 12.9], "bonds_at_the_saddle": "Rh–C 3.02 Å", "log10_prefactor": 14.0}, {"step": "Rh(acac)(CO)2* → Rh(acac)(CO)* + CO*", "rev-vdW-DF2": [-0.64, 0.51, 8.6, 9.6, 10.3], "r²SCAN+rVV10": [-0.69, 0.55, 8.2, 9.2, 10.0], "optB88-vdW": [-0.7, 0.46, 9.2, 10.1, 10.7], "RPBE": [-1.01, 0.13, 12.6, 12.9, 13.1], "bonds_at_the_saddle": "Rh–C 3.13 Å", "log10_prefactor": 14.1}, {"step": "Rh(acac)(CO)2* → Rh(acac)(CO)2(g)", "rev-vdW-DF2": [2.77, 2.77, -9.3, -4.2, -0.6], "r²SCAN+rVV10": [3.21, 3.21, -14.0, -8.0, -3.9], "optB88-vdW": [2.69, 2.69, -8.5, -3.5, 0.0], "RPBE": [0.36, 0.36, 13.0, 13.1, 13.1], "log10_prefactor": 20.2}], "Al(CH3)3*": [{"step": "Al(CH3)3* → Al(CH3)2* + CH3*", "values": "as above"}, {"step": "Al(CH3)3* → Al(CH3)3(g)", "rev-vdW-DF2": [1.47, 1.47, 2.9, 5.4, 7.2], "r²SCAN+rVV10": [1.67, 1.67, 0.7, 3.7, 5.7], "optB88-vdW": [1.43, 1.43, 3.3, 5.8, 7.5], "RPBE": [0.42, 0.42, 13.0, 13.1, 13.1], "log10_prefactor": 18.3}], "acac*": [{"step": "acac* → CH3C(O)CC(CH3)O* + H*", "rev-vdW-DF2": [-0.16, 0.47, 10.0, 10.7, 11.2], "r²SCAN+rVV10": [-0.21, 0.5, 9.7, 10.4, 11.0], "optB88-vdW": [-0.14, 0.45, 10.2, 10.9, 11.4], "RPBE": [-0.39, 0.05, 13.0, 13.1, 13.1], "bonds_at_the_saddle": "C–H 1.57 Å", "log10_prefactor": 14.9}, {"step": "acac* → CH3CCHC(CH3)O* + O*", "rev-vdW-DF2": [-0.1, 0.39, 9.0, 9.7, 10.1], "r²SCAN+rVV10": [-0.17, 0.42, 8.7, 9.4, 9.9], "optB88-vdW": [-0.17, 0.31, 9.9, 10.4, 10.7], "RPBE": [-0.15, 0.47, 8.2, 9.0, 9.5], "bonds_at_the_saddle": "C–O 1.95 Å", "log10_prefactor": 13.1}, {"step": "acac* → CH3C(CH)O* + CH3CO*", "rev-vdW-DF2": [0.08, 0.65, 6.8, 8.0, 8.8], "r²SCAN+rVV10": [-0.03, 0.63, 7.0, 8.2, 9.0], "optB88-vdW": [0.06, 0.62, 7.2, 8.3, 9.0], "RPBE": [-0.17, 0.47, 8.7, 9.5, 10.1], "bonds_at_the_saddle": "C–C 2.08 Å", "log10_prefactor": 13.7}], "CO*": [{"step": "CO* → CO(g)", "values": "as above"}, {"step": "CO* → C* + O*", "rev-vdW-DF2": [1.41, 2.69, -16.0, -11.1, -7.7], "r²SCAN+rVV10": [1.41, 2.88, -17.9, -12.7, -9.0], "optB88-vdW": [1.26, 2.67, -15.8, -10.9, -7.5], "RPBE": [1.98, 3.08, -20.1, -14.5, -10.6], "bonds_at_the_saddle": "C–O 1.78 Å", "log10_prefactor": 12.6}], "CH3*": [{"step": "CH3* → CH2* + H*", "values": "as above"}, {"step": "CH3* → CH3(g)", "rev-vdW-DF2": [1.93, 1.93, -3.2, 0.2, 2.5], "r²SCAN+rVV10": [1.9, 1.9, -2.9, 0.4, 2.7], "optB88-vdW": [1.83, 1.83, -2.2, 1.0, 3.3], "RPBE": [1.36, 1.36, 2.9, 5.2, 6.8], "log10_prefactor": 17.1}]}, "the_precursor_alone": {"about": "One dose and purge of the precursor on the clean face at 400 °C, in rev-vdW-DF2's simulation.", "gases_given_off_less_taken_up_per_nm2": {"CO(g)": 15, "Rh(acac)(CO)2(g)": -7.7, "CH3CCC(CH3)O(g)": 7.0, "H2(g)": 5.4, "CH3CCH(g)": 0.042, "C2H2(g)": 0.01, "CH3CHO(g)": 0.0051}, "left_on_each_nm2": {"O*": 8.3, "CCCHCC*": 0.63, "Rh*": 0.52}, "one_of_its_routes": "Rh(acac)(CO)2(g) → Rh(s) + CH3CCC(CH3)O(g) + 2 CO(g) + 1/2 H2(g) + O*", "steps": [{"step": "Rh(acac)(CO)2(g) → Rh(acac)(CO)2*", "values": "as above"}, {"step": "Rh(acac)(CO)2* → Rh(CH3C(O)CC(CH3)O)(CO)2* + H*", "values": "as above"}, {"step": "Rh(CH3C(O)CC(CH3)O)(CO)2* → Rh(CO)2* + CH3C(O)CC(CH3)O*", "values": "as above"}, {"step": "CH3C(O)CC(CH3)O* → CH3CCC(CH3)O* + O*", "values": "as above"}, {"step": "CH3CCC(CH3)O* → CH3CCC(CH3)O(g)", "values": "as above"}, {"step": "Rh(CO)2* → Rh(CO)* + CO*", "values": "as above"}, {"step": "Rh(CO)* → Rh* + CO*", "values": "as above"}, {"step": "CO* → CO(g)", "times": "2", "values": "as above"}, {"step": "2 H* → H2*", "times": "1/2", "values": "as above"}, {"step": "H2* → H2(g)", "times": "1/2", "values": "as above"}, {"step": "Rh* → Rh(s)", "values": "as above"}]}, "by_thermodynamics": {"about": "Each reactant's most favourable overall reaction by itself or with the film, whatever its rate, among the calculated solids and this network's gases, by rev-vdW-DF2's free energy at 300 °C.", "Rh(acac)(CO)2": {"reaction": "8/3 RhAl(s) + Rh(acac)(CO)2(g) → 4/3 Al2O3(s) + 11/3 Rh(s) + 21/4 C(s) + 7/4 CH4(g)", "electronic energy, and free energy at 200, 300 and 400 °C with each gas at 1 bar, in eV": {"rev-vdW-DF2": [-10.55, -10.14, -10.03, -9.92], "r²SCAN+rVV10": [-11.25, -10.84, -10.74, -10.62], "optB88-vdW": [-11.25, -10.84, -10.73, -10.62], "RPBE": [-6.99, -6.58, -6.47, -6.36]}, "agreement": "The functionals agree on the sign at 300 °C, where they differ by up to 4.27 eV, or 45% of its mean size."}, "Al(CH3)3": {"reaction": "Al(CH3)3(g) → 1/4 Al4C3(s) + 9/4 CH4(g)", "electronic energy, and free energy at 200, 300 and 400 °C with each gas at 1 bar, in eV": {"rev-vdW-DF2": [-1.58, -1.92, -1.98, -2.05], "r²SCAN+rVV10": [-1.71, -2.04, -2.11, -2.17], "optB88-vdW": [-1.54, -1.87, -1.94, -2.01], "RPBE": [-1.28, -1.62, -1.69, -1.75]}, "agreement": "The functionals agree on the sign at 300 °C, where they differ by up to 0.42 eV, or 22% of its mean size."}}, "decomposition_in_the_gas": {"method": "Single points in Gaussian bases in our DFT code, on PBE0-D3(BJ) structures, for the single steps that a search with the learned potential OrbMol-v2 found likeliest. Saddles have transition-state theory's rates, and bonds that break without one a ceiling, from rejoining at every collision. The rates are for 10 Pa of the vapour in 100 Pa of N2, and are forward ones alone, so less is lost where the products rejoin. Surfaces, chains and routes of several steps aren't counted, and can be far faster. Against 5 measured rates of silanes' and aluminium alkyls' eliminations at high pressure, the rates were off by a mean factor of 18.1 in ωB97M-V, 19.8 in PBE0-D3(BJ) and 86.0 in r²SCAN-D4. As free-energy barriers, in ωB97M-V, 8 differences between them of over 0.2 eV (0.68 on average) were 29% off, and 100% had the right sign. So ωB97M-V missed our pass mark (tenfold, with differences under 50% off and 85% right in sign). No transition metal's rate was checked, nor the slowing at low pressure. These rates aren't in the simulation.", "Rh(acac)(CO)2": {"no_result": "It isn't given here."}, "Al(CH3)3": {"fastest_at_400_°C": "Al(CH3)3 → Al(CH3)2 + CH3", "log10 of a ceiling on the calculated channels' forward rate per second at 200, 300 and 400 °C": {"ωB97M-V": [-21.6, -14.8, -9.9], "PBE0-D3(BJ)": [-18.9, -12.6, -8.1], "r²SCAN-D4": [-17.6, -11.4, -7.1], "ωB97M(2)": [-21.1, -14.3, -9.6], "CCSD(T)": [-20.3, -13.7, -9.0]}}}}, "simulated_growth": {"about": "Simulated every 25 °C. Growth is the metal's atoms a nm² in the last cycle, and counts from 0.15. It's unlimited, as in chemical vapour deposition, if it's over 30 or if a dose of the precursor by itself still deposits over a quarter as much after 200 to 1,900 s of it, on the shared steps, which lack any traps or routes that this cycle's add. That deposit may then still be changing, by tenfold or more. What one reactant deposits otherwise is named at about that share, and etching is a net loss of the metal. Such rates assume an endless supply of gas. Self-limited growth needn't be saturated, since the cycle may clear the residues that stop a reactant by itself. A window is where growth is self-limited, the metal's share of the deposit is within 9 at.% of the film's, the precursor doesn't go on depositing with its residues, and no foreign solid is named. One is named only if it's favoured at the end of every dose (in unlimited growth, of the precursor's), among the elements and the incomplete set of compounds, nearly all binary, that were calculated. The face also has to hold over one atom a nm² of each of its foreign elements, even if only in whole ligands, so a solid may be favoured within a window too. Of several, the one that gains most for each of its atoms is named, though another may be more stable. All four functionals put every checked deposition from a halide, a carbonyl or RuO4 too far uphill, by about half of its enthalpy's mean size, so a lack of growth, or etching, may be false even where they agree.", "doubt": "The precursor's carbon has no sink in the model's main runs, so any that stays shuts the face, and limits the growth by assumption. A lack of deposition by the precursor alone, or a window's upper end, is therefore no sign that it's stable. In the other limit, if its carbon can also become graphite with no barrier, which may be too easy, the precursor alone still stops up to 650 °C in rev-vdW-DF2. Other residues, or fragments that don't reach bare C, can still shut the face, so that is no sign of stability either. At 350 to 400 °C in r²SCAN+rVV10; 225 °C in optB88-vdW the cycles don't settle, but swing, and their mean is given. Such swings need the model's uniform layer, and may not be real. Near or below the simulated amounts of O*, DFT's layers rebuild the face or react, so their saturation is unsure, and a real face may go on reacting.", "rev-vdW-DF2": {"°C": [100, 150, 200, 250, 300, 350, 400], "Al in a cycle": [0, 0, 0.006, 0.059, 0], "Rh from the precursor alone, with no sink for its carbon": [0.017, 0, 0, 0, 0, 0, 0], "Rh from the precursor alone, if its residues can form solids, and its carbon graphite, with no barrier": [0.017, 0, 0, 0, 0, 0, 0], "still_changing_in_the_last_cycle": "75, 175 to 200, 250 to 375 and 550 °C", "earlier_cycles_that_did_grow_where_the_last_doesn't,_if_ten_or_more": {"100 °C": 14, "250 °C": 15, "275 °C": 45, "375 °C": 34}, "C left in broken ligands by its first dose": [5.4, 0.041, 0.087, 0.13, 0.28, 0.78, 3.2], "at_200_°C_where_the_cycles_give_no_growth": {"left_on_each_nm2": {"O*": 9.9, "Al(acac)*": 2.5, "Rh*": 0.09}, "most_limiting_step": "Al(CH3)* → Al* + CH3*, in the dose and purge of Al(CH3)3. Its barrier on the bare face is 1.46 eV. Made ten times faster both ways, it raises the growth a few cycles later from 0.0094 to 1.2, the most of 1 tried that pile up no residue. Over the last 20 of 200 more cycles the mean growth is 1.1 with that haste, and 0.00018 without."}}, "r²SCAN+rVV10": {"outcomes": {"50 °C": "no growth of RhAl, with solid C favoured", "75 °C": "no growth of RhAl, with solid Al2O3 favoured", "100 to 650 °C": "no growth of RhAl, with solid C favoured"}, "°C": [100, 150, 200, 250, 300, 350, 400], "Rh in a cycle": [0, 0, 0, 0.017, 0.028, 0.038, 0.033], "Al in a cycle": [0, 0, 0.0075, 0.017, 0.07, 0.11], "Rh from the precursor alone, with no sink for its carbon": [0.0072, 0, 0, 0, 0, 0, 0], "Rh from the precursor alone, if its residues can form solids, and its carbon graphite, with no barrier": [0.0072, 0, 0, 0, 0, 0, 0], "earlier_cycles_that_did_grow_where_the_last_doesn't,_if_ten_or_more": {"100 °C": 26}, "where_the_layer_swings_from_cycle_to_cycle_so_that_the_last_ones'_mean_is_given": "350 to 400 °C", "C left in broken ligands by its first dose": [7.5, 1.1, 0.06, 0.11, 0.3, 0.86, 2.3], "at_400_°C_where_the_cycles_give_no_growth": {"left_on_each_nm2": {"Al*": 16, "Al(CH3)*": 5.5, "CCCHCC*": 3.2}}}, "optB88-vdW": {"outcomes": {"50 °C": "no growth of RhAl, with solid Al2O3 favoured", "75 to 175 °C": "no growth of RhAl, with solid C favoured", "200 °C": "self-limited growth, off the film's composition, with solid C favoured", "225 to 275 °C": "no growth of RhAl, with solid C favoured", "300 to 450 °C": "no growth of RhAl, with solid Al2O3 favoured", "475 to 650 °C": "no growth of RhAl, with solid C favoured"}, "°C": [100, 150, 200, 250, 300, 350, 400], "Rh in a cycle": [0, 0.0077, 0.21, 0, 0, 0, 0], "Al in a cycle": [0, 0, 0.093, 0, 0, 0.0074, 0.011], "Rh from the precursor alone, with no sink for its carbon": [0, 0, 0, 0, 0, 0, 0], "Rh from the precursor alone, if its residues can form solids, and its carbon graphite, with no barrier": [0, 0, 0, 0, 0, 0, 0], "still_changing_in_the_last_cycle": "175, 475 and 550 to 650 °C", "earlier_cycles_that_did_grow_where_the_last_doesn't,_if_ten_or_more": {"75 °C": 30}, "where_the_layer_swings_from_cycle_to_cycle_so_that_the_last_ones'_mean_is_given": "200 to 225 °C", "C left in broken ligands by its first dose": [7.1, 0.37, 0.37, 0.39, 0.71, 2.0, 5.4], "at_175_°C_where_the_cycles_give_no_growth": {"most_limiting_step": "Al(CH3)* → Al* + CH3*, in the dose and purge of Al(CH3)3. Its barrier on the bare face is 1.47 eV. Made ten times faster both ways, it raises the growth a few cycles later from 0.014 to 0.32, the most of 2 tried that pile up no residue. Over the last 20 of 200 more cycles the mean growth is 0.31 with that haste, and 0.0031 without."}}, "RPBE": {"outcomes": {"50 to 275 °C": "no growth of RhAl, with solid C favoured", "300 to 375 °C": "no growth of RhAl, with solid Al2O3 favoured", "400 to 650 °C": "no growth of RhAl, with solid C favoured"}, "°C": [100, 150, 200, 250, 300, 350, 400], "Rh in a cycle": [0.013, 0.0075, 0.0075, 0.008, 0.0089, 0.011, 0.0099], "Al in a cycle": [0, 0, 0, 0, 0.016, 0.081, 0.2], "Rh from the precursor alone, with no sink for its carbon": [0.022, 0.008, 0.0077, 0.008, 0.0085, 0.0093, 0.01], "Rh from the precursor alone, if its residues can form solids, and its carbon graphite, with no barrier": [0.022, 0.008, 0.0077, 0.008, 0.0085, 0.0093, 0.01], "C left in broken ligands by its first dose": [2.8, 0, 0, 0, 0, 0, 0], "at_400_°C_where_the_cycles_give_no_growth": {"left_on_each_nm2": {"Al*": 16, "Al(CH3)*": 5.5, "CCCHCC*": 3.7, "O*": 0.34}, "most_limiting_step": "None was confirmed. Making Rh(acac)(CO)2(g) → Rh(acac)(CO)2* ten times faster both ways raises the growth a few cycles later from 0.0097 to 0.027, the most of 4 tried that pile up no residue, but that gain fades. Over the last 20 of 200 more cycles the mean growth is 0.0024 with that haste, and 0.0021 without. No other step was followed so long."}}, "rev-vdW-DF2, if every adsorbate crowds every other": {"50 to 275 °C": "no growth of RhAl, with solid Al2O3 favoured", "300 to 325 °C": "self-limited growth, with solid C favoured", "350 to 650 °C": "no growth of RhAl, with solid Al2O3 favoured"}}, "one_simulated_cycle": {"about": "Only the largest amounts are given.", "doses": [{"dose": "Rh(acac)(CO)2", "gases_given_off_less_taken_up": {"CO(g)": 0.8, "CH3CCC(CH3)O(g)": 0.38, "H2(g)": 0.21}, "left_after_its_purge": {"Al*": 12, "O*": 4.4, "Al(CH3)*": 2.6, "CCCHCC*": 2.2, "Al(acac)*": 1.5}, "change_in_solids": {"RhAl(s)": 0.61, "Rh2Al5(s)": -0.082}}, {"dose": "Al(CH3)3", "gases_given_off_less_taken_up": {"H2(g)": 3.1, "C2H2(g)": 1.3, "Al(CH3)3(g)": -0.97, "CO(g)": 0.33, "HCHO(g)": 0.047, "CH3(g)": 0.0062, "CH4(g)": 0.0058}, "left_after_its_purge": {"Al*": 12, "O*": 4.0, "Al(CH3)*": 2.6, "CCCHCC*": 2.2, "Al(acac)*": 1.5}, "change_in_solids": {"RhAl(s)": -0.59}}], "atoms_still_piling_up_in_each_cycle": {"C": 0.052, "O": 0.02, "H": 0.0073}}, "simulated_window_up_to_400_°C": {"rev-vdW-DF2": "none", "r²SCAN+rVV10": "none", "optB88-vdW": "none", "RPBE": "none", "agreement": "No functional has one.", "rev-vdW-DF2, if every adsorbate crowds every other": "none", "self-limited growth, without the window's other conditions": {"rev-vdW-DF2": "225 and 300 to 350 °C", "r²SCAN+rVV10": "none", "optB88-vdW": "200 °C", "RPBE": "none"}}}